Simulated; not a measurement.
{"formula": "KAcSnSe3", "space_group": "P2_1/m", "property": "electric field gradients and quadrupole couplings", "method": {"name": "r²SCAN+rVV10", "program": "dft", "known_error": "In our tests on 74 crystals, 83 quadrupole couplings of various elements lay typically 10% from the measured ones, and within 25% four times in five, though small ones can be far off."}, "notes": ["The gradients are for atoms at rest. Vzz is the tensor's principal value of largest size. A coupling is the size of eQVzz/h, for the isotope's tabulated quadrupole moment Q (Stone, IAEA, INDC(NDS)-0833, 2021). A site's number counts its element's sites in the structure's order.", "Spin–orbit coupling is left out, which can move the gradients at and beside Sn. In our tests it moved some heavy elements' by next to nothing, and Bi's in Bi₂Se₃ by over half.", "We haven't compared a gradient at Ac with measurement, so the known error doesn't cover it.", "The remaining notes are on the crystal's structure and ground state.", "The gap in r²SCAN+rVV10 is typically 20 to 30% too narrow, by our tests."], "caution": "Some of these results are doubtful; see the notes after them.", "structure": {"cell": {"a": 8.531, "b": 4.354, "c": 11.576, "beta": 102.66}, "sites": [["K", "2e", 0.2516, 0.25, 0.2821], ["Ac", "2e", 0.667, 0.25, 0.1491], ["Sn", "2e", 0.1372, 0.25, 0.5592], ["Se", "2e", 0.0668, 0.25, 0.7713], ["Se", "2e", 0.5931, 0.25, 0.8779], ["Se", "2e", 0.6541, 0.25, 0.4179]], "relaxed_in": "r²SCAN+rVV10", "starting_structure": "a calculated one from the Alexandria database"}, "values": {"sites": {"K": {"Vzz_1e21_V_per_m2": 1.0, "asymmetry": 0.79, "Vzz_axis": "at 61° to its shortest bond (to Se)", "isotope": "39K", "quadrupole_coupling_size_MHz": 1.46, "highest_NQR_line_MHz": 0.805}, "Ac": {"Vzz_1e21_V_per_m2": 13.0, "asymmetry": 0.89}, "Sn": {"Vzz_1e21_V_per_m2": -11.4, "asymmetry": 0.06}, "Se1": {"Vzz_1e21_V_per_m2": 23.8, "asymmetry": 0.13}, "Se2": {"Vzz_1e21_V_per_m2": 2.18, "asymmetry": 0.29}, "Se3": {"Vzz_1e21_V_per_m2": 18.6, "asymmetry": 0.97}}}, "ground_state": {"method": "r²SCAN+rVV10", "program": "dft", "energy_above_hull_meV_per_atom": 76, "magnetic_order": "none"}, "notes_on_the_results": {"notes": ["Where the asymmetry is near 1, Vzz's sign and axis say little.", "The remaining notes are on the crystal's structure and ground state.", "The crystal's strongest bonds, judged by their lengths, formed layers before its relaxation, and now form a three-dimensional network."]}, "run_times": {"this_property": ["r²SCAN+rVV10 single point with electric field gradients (12 atoms, 100 k-points): 12 s on 16 vCPUs (AMD EPYC)."]}}